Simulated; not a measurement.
{"film": "amorphous Na₂Si₂O₅", "guest": "V", "charge": "+2", "method": "Plane-wave PAW DFT in our DFT code, at Γ, in fixed periodic cells with one added atom of the guest. Many starts were proposed by a learned potential, and r²SCAN found every structure here, with a cutoff of 330 eV, coarse grids and a held total spin. Energies are single points at those structures, with a free spin and the program's search for lower electronic states, in r²SCAN, r²SCAN+rVV10 and PBEsol at 570 eV, and in HSE06 and DD-PBE0 at 510 eV. (The cutoffs are smooth, and the program's warnings quote their upper ends, 10% higher.) Another method may prefer another site, spin or path than r²SCAN's. DD-PBE0 is PBE0 with 1/ε∞ of exact exchange, here 0.44. A full shell with a wide gap was tested for a magnetic state only in r²SCAN. There is no spin–orbit coupling, and no thermal or zero-point term. A cell's highest filled and lowest empty Kohn–Sham levels are given where they lie at the guest, shifted for its images, which can put them outside the gap.", "cells": "The film is modelled by 6 periodic cells, with no surface, which were chosen from 8 for a low energy, a wide gap and few dangling bonds. First the learned potential PET-MAD-S 1.6 quenched them from the melt at a median rate of about 70 K/ps, with springs to keep hot anions from pairing. r²SCAN, in an earlier build of our DFT code, then aged each by keeping whichever of over 100 local disturbances lowered it, and r²SCAN+rVV10 relaxed it to zero stress. This record uses 2 of them.", "check_against_measurements": "This film and charge haven't been checked. In the method's main check, which it missed, singly charged ions' barriers in SiO₂ and As₂Se₃ were about a quarter too low. Six looser comparisons were from 56% too low to 31% too high, and four disputed or doubtful measurements were missed by factors of 2 to 9.", "known_errors": "Cells' barriers scatter by a median 21% of their mean. A missed chain leaves a barrier too high, and a missed site too low. Searched twice as hard from another seed, 11 barriers under 2.8 eV moved by a mean of 7% (37% at worst). Higher ones are usually too high: 11 moved by a mean of 12% (39% at worst), mostly downwards. The RPA, at r²SCAN's structures, differed from 113 full shells' barriers by a mean of 4%, and VASP's r²SCAN from 14 barriers by 1%. In cells four times as large, 9 barriers at charge +1 moved by a mean of 1.4%, and 3 other saddles weren't found again. Real films have rarer and deeper traps, and other defects, than a few small cells do.", "film_alone": {"atoms_in_a_cell": {"Na": 24, "O": 60, "Si": 24}, "density_g_per_cm3": 2.49, "r²SCAN_permittivity_at_Γ_as_a_median_of_three_cells": {"static": 5.92, "optical": 2.27}, "gap_at_Γ_eV": {"r²SCAN": 4.28, "r²SCAN+rVV10": 4.16, "PBEsol": 3.69, "HSE06": 5.36, "DD-PBE0": 8.0}}, "definitions": "A cell's barrier is the highest top on the lowest chain of hops found that takes the guest from its lowest site to a site at least 10 Å away, and counts from the lowest site. The search, in r²SCAN, pulled the guest from the low sites in many directions, ran elastic bands between some of them, converged the saddles that mattered, and relaxed to both sides of each. The other methods were run only at the first site and r²SCAN's one or two highest tops, so they can miss their own highest. It's that atom's own barrier, with no field and no other defect. The charge is the whole cell's, and the barrier has no correction for its images. The film's strain energy is that of its atoms as they stand, with the guest taken away, over the untouched film. Its lasting change compares the last site with the first, each emptied and relaxed. Two of the film's atoms count as bonded up to 0.33 Å over their covalent radii's sum, unless both are Si, Ge, B or P and they share two or more N, O or C neighbours. A bond is listed as broken or made only if their distance also changes by over 0.5 Å, and a metal's contacts with metals, Si or Ge aren't listed.", "this_charge's_mean_energy_over_the_stablest_at_mid-gap_eV": {"r²SCAN": 0.0, "HSE06": 0.0}, "methods_spread_percent_of_r²SCAN's": 2, "methods_agree_on_the_cells'_order": true, "rates": {"about": "log₁₀ of the rate a second of such a move, from each method's mean barrier, with an assumed prefactor of 10¹³ a second, no field, and the film and the charge unchanged. An error of 0.2 eV is 1.5 powers of ten at 400 °C.", "100 °C": {"r²SCAN": -18.9, "r²SCAN+rVV10": -18.9, "PBEsol": -18.9, "HSE06": -18.3, "DD-PBE0": -18.7, "r²SCAN's_slowest_and_fastest_cells": [-22.6, -15.1]}, "400 °C": {"r²SCAN": -4.7, "r²SCAN+rVV10": -4.7, "PBEsol": -4.7, "HSE06": -4.4, "DD-PBE0": -4.6, "r²SCAN's_slowest_and_fastest_cells": [-6.7, -2.6]}}, "by_cell": {"cell 1": {"search": "6 paths that a learned potential proposed, 205 pulls (3 of them drawing together atoms of the film that had lost a bond) and 8 bands met 126 sites and 27 converged saddles, in 9,401 force calls, of which the last 3,547 gained little or nothing.", "r²SCAN": {"first_site": {"film's_bonds_changed": {"broken": {"Na–O": 9, "Si–O": 1}, "made": {"Na–O": 10, "Si–O": 1}}, "neighbours_Å": "O 2.05, O 2.07, O 2.14, O 2.15, O 2.38, Na 3.14", "guest's_Bader_charge_e": 1.49, "cell's_moment_μB": 3.0, "guest's_Hirshfeld_moment_μB": 2.65, "highest_filled_level": {"over_the_film's_valence_edge_eV": 2.15, "share_on_the_guest": 0.84}, "film's_strain_energy_eV": 4.48, "atoms_within_3.6_Å_of_the_guest_xyz": "O -0.09 2.00 -0.43; O 2.00 0.09 -0.55; O -1.99 -0.07 -0.76; O 0.00 -2.14 0.04; O -1.52 0.37 1.80; Si -2.65 0.32 0.64; Si 0.19 2.45 -1.96; Na 0.65 0.15 3.07; Si 2.61 1.55 -0.82; Na 1.59 -2.32 -1.52; Na -1.95 -2.37 -1.18; O -0.44 1.39 -3.12; Si 0.13 -3.23 1.18"}, "highest_top": {"distance_from_the_lowest_site_Å": 6.4, "film's_bonds_changed_since_then": {"broken": {"Na–O": 16, "Si–O": 1}, "made": {"Na–O": 17, "Si–O": 1}}, "neighbours_Å": "O 2.05, O 2.11, O 2.12, O 2.27, O 2.62, Na 2.69", "guest's_Bader_charge_e": 1.53, "cell's_moment_μB": 3.0, "guest's_Hirshfeld_moment_μB": 2.68, "highest_filled_level": {"over_the_film's_valence_edge_eV": 1.2, "share_on_the_guest": 0.82}, "lowest_empty_level": {"over_the_film's_valence_edge_eV": 2.75, "share_on_the_guest": 0.71}, "film's_strain_energy_eV": 3.89, "atoms_within_3.6_Å_of_the_guest_xyz": "O 1.42 1.42 0.41; O -0.13 -1.42 1.55; O -0.82 1.49 -1.28; O -0.85 -1.92 -0.86; O -0.41 1.28 2.24; Na -0.56 -0.37 -2.61; Si 1.21 1.58 1.98; O 1.75 -0.88 -2.07; Si -0.85 -2.63 0.77; Na 1.86 1.54 -2.24; Si -2.55 -1.99 -0.88; Na 0.07 3.37 -0.01; Na 1.91 -1.93 2.19; O -3.33 -0.67 -1.11; O 2.03 0.52 2.92"}, "hops": [{"top_eV": 0.3, "neighbours_at_the_top_Å": "O 2.04, O 2.07, O 2.12, O 2.13, O 2.35", "next_site_eV": 0.1, "neighbours_there_Å": "O 2.04, O 2.08, O 2.10, O 2.16, O 2.27", "guest_moves_Å": 0.1, "film's_largest_move_Å": 1.1, "lesser_sites_passed": 1}, {"top_eV": 1.9, "neighbours_at_the_top_Å": "O 2.03, O 2.04, O 2.29, O 2.32, Na 2.74", "next_site_eV": 0.58, "neighbours_there_Å": "O 2.09, O 2.12, O 2.16, O 2.17, O 2.23", "guest_moves_Å": 3.2, "film's_largest_move_Å": 4.4, "lesser_sites_passed": 5}, {"top_eV": 1.75, "neighbours_at_the_top_Å": "O 1.96, O 2.01, O 2.07, O 2.23, O 2.69", "next_site_eV": 1.03, "neighbours_there_Å": "O 2.03, O 2.10, O 2.13, O 2.20, O 2.24, Na 2.84", "guest_moves_Å": 3.5, "film's_largest_move_Å": 3.4, "lesser_sites_passed": 3}, {"top_eV": 2.08, "neighbours_at_the_top_Å": "O 2.05, O 2.11, O 2.12, O 2.27, O 2.62, Na 2.69", "next_site_eV": 0.68, "neighbours_there_Å": "O 2.07, O 2.07, O 2.11, O 2.23, O 2.25, Na 3.27", "guest_moves_Å": 2.7, "film's_largest_move_Å": 3.0, "lesser_sites_passed": 3}, {"top_eV": 1.97, "neighbours_at_the_top_Å": "O 1.88, O 1.94, O 2.02", "next_site_eV": 0.99, "neighbours_there_Å": "O 2.03, O 2.04, O 2.09, O 2.24, O 2.50", "guest_moves_Å": 2.4, "film's_largest_move_Å": 4.1, "lesser_sites_passed": 1}, {"top_eV": 1.84, "neighbours_at_the_top_Å": "O 2.00, O 2.06, O 2.18, O 2.48", "next_site_eV": 1.38, "neighbours_there_Å": "O 2.05, O 2.07, O 2.23, O 2.23, O 2.27", "guest_moves_Å": 1.7, "film's_largest_move_Å": 0.9, "lesser_sites_passed": 1}], "film's_bonds_changed_at_the_end": {"broken": {"Na–O": 14, "Si–O": 1}, "made": {"Na–O": 17, "Si–O": 1}}, "lasting_change_in_the_film_eV": 0.23}}, "cell 2": {"search": "8 paths that a learned potential proposed, 737 pulls (9 of them drawing together atoms of the film that had lost a bond) and 14 bands met 474 sites and 71 converged saddles, in 39,071 force calls, of which the last 4,326 gained little or nothing. It had gone on from a lower site that was found after it first ended.", "r²SCAN": {"lowest_site": {"film's_bonds_changed": {"broken": {"Na–O": 33, "Si–O": 1}, "made": {"Na–O": 31, "Si–O": 1}}, "neighbours_Å": "O 2.03, O 2.11, O 2.12, O 2.14, O 2.17", "guest's_Bader_charge_e": 1.52, "cell's_moment_μB": 3.0, "guest's_Hirshfeld_moment_μB": 2.61, "highest_filled_level": {"over_the_film's_valence_edge_eV": 2.2, "share_on_the_guest": 0.83}, "film's_strain_energy_eV": 4.32, "atoms_within_3.6_Å_of_the_guest_xyz": "O 1.29 -0.82 1.33; O 0.64 1.88 0.72; O -1.99 0.61 -0.40; O 0.45 0.24 -2.08; O -0.39 -1.90 -0.97; Si 0.03 -1.28 -2.38; Na -0.85 2.08 -2.11; Na 3.05 0.54 0.80; Na 2.07 -2.48 -0.47; Si 1.62 2.91 0.01; Na -2.42 0.73 2.23; Na -2.19 -2.56 0.15; Si 1.28 -1.50 2.75"}, "highest_top": {"distance_from_the_lowest_site_Å": 5.4, "film's_bonds_changed_since_then": {"broken": {"Na–O": 21}, "made": {"Na–O": 20}}, "neighbours_Å": "O 2.04, O 2.10, O 2.16, O 2.19", "guest's_Bader_charge_e": 1.52, "cell's_moment_μB": 3.0, "guest's_Hirshfeld_moment_μB": 2.7, "highest_filled_level": {"over_the_film's_valence_edge_eV": 0.93, "share_on_the_guest": 0.82}, "lowest_empty_level": {"over_the_film's_valence_edge_eV": 2.69, "share_on_the_guest": 0.69}, "film's_strain_energy_eV": 4.01, "atoms_within_3.6_Å_of_the_guest_xyz": "O 0.72 -1.91 0.00; O 1.98 0.45 -0.53; O -1.10 0.85 -1.65; O -1.59 1.32 0.74; Si -1.41 2.17 -0.60; O 0.13 2.74 -0.61; O -1.18 -2.00 1.76; Si 0.19 -2.69 1.27; Na 2.34 1.22 1.71; Na 1.03 1.73 -2.59; O -0.72 0.00 3.34; Na -0.33 -2.92 -1.78; Si -2.23 0.19 -2.68; O -2.09 -1.44 -2.45"}, "hops": [{"top_eV": 2.42, "neighbours_at_the_top_Å": "O 1.91, O 2.15, O 2.29, O 2.50, Na 3.18", "next_site_eV": 1.5, "neighbours_there_Å": "O 1.92, O 2.04, O 2.05", "guest_moves_Å": 2.7, "film's_largest_move_Å": 3.9, "lesser_sites_passed": 6}, {"top_eV": 2.62, "neighbours_at_the_top_Å": "O 1.89, O 2.05, O 2.17, Na 3.20", "next_site_eV": 1.91, "neighbours_there_Å": "O 1.90, O 2.05, O 2.11, O 2.22, Na 3.24", "guest_moves_Å": 2.5, "film's_largest_move_Å": 1.3, "lesser_sites_passed": 1}, {"top_eV": 2.63, "neighbours_at_the_top_Å": "O 2.04, O 2.10, O 2.16, O 2.19", "next_site_eV": 1.25, "neighbours_there_Å": "O 2.00, O 2.04, O 2.13, O 2.21, O 2.32", "guest_moves_Å": 5.8, "film's_largest_move_Å": 4.0, "lesser_sites_passed": 15}, {"top_eV": 2.03, "top_is": "the highest point of a pull or a band, as no saddle converged", "neighbours_at_the_top_Å": "O 1.97, O 2.00, O 2.09, O 2.22", "next_site_eV": 0.77, "neighbours_there_Å": "O 2.06, O 2.06, O 2.11, O 2.23, O 2.30", "guest_moves_Å": 0.1, "film's_largest_move_Å": 2.4}, {"top_eV": 1.85, "neighbours_at_the_top_Å": "O 2.03, O 2.06, O 2.17, O 2.37, O 2.73", "next_site_eV": 0.49, "neighbours_there_Å": "O 2.05, O 2.05, O 2.18, O 2.20, O 2.23", "guest_moves_Å": 1.1, "film's_largest_move_Å": 2.4, "lesser_sites_passed": 5}, {"top_eV": 2.36, "top_is": "the highest point of a pull or a band, as no saddle converged", "neighbours_at_the_top_Å": "O 1.90, O 1.92, O 1.96, Na 3.12", "next_site_eV": 1.41, "neighbours_there_Å": "O 2.00, O 2.05, O 2.10, O 2.12, O 2.30", "guest_moves_Å": 2.1, "film's_largest_move_Å": 1.5}], "film's_bonds_changed_at_the_end": {"broken": {"Na–O": 19}, "made": {"Na–O": 18}}, "lasting_change_in_the_film_eV": 0.15}}}, "run_times": ["further relaxations at one charge, in r²SCAN at the searches' cutoff, in our DFT code, 2 runs (109 atoms): 138 to 145 s each on one H100.", "a stretch of the search for hops, in r²SCAN at the searches' cutoff, in our DFT code, 9 runs (109 atoms): 733 to 4,004 s each on one H100.", "searches for saddles and their ends with a learned potential, and not DFT, 8 runs (109 atoms): 348 to 836 s each on one shared H100.", "saddles from proposed paths, in r²SCAN at the searches' cutoff, in our DFT code, 4 runs (109 atoms): 180 to 299 s each on one H100.", "relaxations of the film with the guest taken out, in r²SCAN at the searches' cutoff, in our DFT code, 4 runs (108 atoms): 209 to 421 s each on 4 vCPUs (AMD EPYC 9755).", "single points in r²SCAN, with the search for lower states, in our DFT code, 10 runs (108 to 109 atoms): 92 to 1,091 s each on 8 vCPUs (AMD EPYC 9755).", "bands that could complete a lower chain, in r²SCAN at the searches' cutoff, in our DFT code, 2 runs (109 atoms): 58 to 102 s each on one H100.", "single points in r²SCAN, then r²SCAN+rVV10, then PBEsol, with the search for lower states, in our DFT code, 6 runs (109 atoms): 216 to 454 s each on 8 vCPUs (AMD EPYC 9755).", "single points in HSE06, then DD-PBE0, with the search for lower states, in our DFT code, 6 runs (109 atoms): 36 to 63 s each on one H100."]}